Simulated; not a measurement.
{"formula": "Pt5Cu2Au", "space_group": "Pbam", "property": "relaxed structure and formation energy", "method": {"name": "r²SCAN", "program": "dft", "known_error": "On alloys and other crystals with few anions or none in our tests, it missed measured formation enthalpies by 0.05 eV per atom and volumes by 1.5% on average. Its competing phases and elements may have used any of our builds. Put on one zero, their energies agreed within 0.13 meV per atom in nine of ten, but about one magnetic run in fifty ended in another state."}, "notes": ["A learned potential took the relaxation's first steps, and DFT finished it. No distortion of lower symmetry was looked for, except any that an order of spins or orbitals brings, so the crystal may be unstable against one.", "The values with spin–orbit coupling rest on a further run, with no atom moved. All the others leave it out.", "The hull is built from a list of measured and predicted phases of these elements, in the same method. Most of those were relaxed by a learned potential and then loosely by DFT, which in a few left the potential's cell as it was.", "In our tests the cohesive energies of 22 transition metals missed by 0.4 eV per atom on average, and a compound carries its elements' errors in proportion.", "The states at the Fermi level are averaged over about 0.1 eV.", "A label such as Pt1 counts that element's sites, in the structure's order.", "The formation energy is relative to fcc Pt, fcc Cu and fcc Au.", "Our list of phases has no other structure of this formula, so none was compared."], "values": {"formation_energy_eV_per_atom": -0.085, "energy_above_hull_meV_per_atom": 44, "cohesive_energy_eV_per_atom": 5.04, "band_gap_eV": 0.0, "states_at_fermi_level_per_eV_per_atom": 0.91, "unenhanced_sommerfeld_coefficient_mJ_per_K2_per_mol_of_atoms": 2.14, "density_g_per_cm3": 18.35, "volume_Å3_per_atom": 14.7, "magnetic_order": "none", "formation_energy_with_spin_orbit_eV_per_atom": -0.079, "band_gap_with_spin_orbit_eV": 0.0, "states_at_fermi_level_with_spin_orbit_per_eV_per_atom": 0.92, "dimensions_of_bonding": 3, "is_polar": false, "nearest_neighbours_Å": {"Pt–Cu": 2.7, "Pt–Pt": 2.72, "Cu–Au": 2.74}, "neighbours": {"Pt1": "6 Pt (2 at 2.72 and 4 at 2.75 Å), 2 Au at 2.75 Å and 4 Cu at 2.76 Å [cuboctahedron]", "Pt2": "7 Pt (1 at 2.72, 4 at 2.73 and 2 at 2.75 Å), 4 Cu (2 at 2.72 and 2 at 2.79 Å) and 1 Au at 2.77 Å [cuboctahedron]", "Pt3": "4 Cu at 2.70 to 2.78 Å, 6 Pt (4 at 2.73 and 2 at 2.75 Å) and 2 Au at 2.80 Å [cuboctahedron]", "Cu": "10 Pt at 2.70 to 2.79 Å and 2 Au at 2.74 Å [cuboctahedron]", "Au": "4 Cu at 2.74 Å and 8 Pt (2 at 2.75, 2 at 2.77 and 4 at 2.80 Å) [cuboctahedron]"}, "shortest_distances_of_other_pairs_Å": {"Cu–Cu": 3.84, "Au–Au": 3.9}, "lowest_mixture_of_other_formulas": [{"formula": "Pt3Cu", "space_group": "Cmmm", "share_of_atoms": 0.75, "formation_energy_eV_per_atom": -0.141, "structure_is_from": "Alexandria"}, {"formula": "PtCu", "space_group": "R-3m", "share_of_atoms": 0.125, "formation_energy_eV_per_atom": -0.184, "structure_is_from": "the Materials Project"}, {"formula": "Au", "share_of_atoms": 0.125}], "energy_above_that_mixture_meV_per_atom": 44}, "structure": {"cell": {"a": 5.496, "b": 10.966, "c": 3.903}, "sites": [["Pt", "2a", 0, 0, 0], ["Pt", "4g", 0.0125, 0.2475, 0], ["Pt", "4h", 0.2411, 0.871, 0.5], ["Cu", "4h", 0.2451, 0.6245, 0.5], ["Au", "2c", 0, 0.5, 0]], "relaxed_in": "r²SCAN", "before_relaxation": {"source": "a calculated one from the Alexandria database", "space_group": "Pbam", "cell": {"a": 5.58, "b": 11.124, "c": 3.899}, "sites": [["Pt", "2a", 0, 0, 0], ["Pt", "4g", 0.0098, 0.2476, 0], ["Pt", "4h", 0.242, 0.8709, 0.5], ["Cu", "4h", 0.2463, 0.6251, 0.5], ["Au", "2c", 0, 0.5, 0]]}}, "notes_on_the_results": {"notes": ["No lower state came from starting with parallel or opposed spins."]}, "run_times": {"relaxation_and_ground_state": ["The learned potential PET-MAD, first guess at the structure, which DFT may not use (16 atoms): 18 s on 4 vCPUs (Intel Xeon).", "r²SCAN single point, 2 runs (16 atoms): 30 s (140 k-points, light settings) and 36 s (48 k-points, spin-polarised) on 4 vCPUs (Intel Xeon).", "r²SCAN single point, 11 runs (16 atoms): from 17 s to 32 s (both of those: 140 k-points, spin-polarised, light settings) on 16 vCPUs (Intel Xeon), summing to 4.0 min.", "r²SCAN relaxation, 2 runs (16 atoms): 22 s (180 k-points, 5 steps) and 54 s (378 k-points, 4 steps) on 16 vCPUs (Intel Xeon).", "r²SCAN single point with band energies (16 atoms, 180 k-points, bands at 183 k-points): 41 s on 16 vCPUs (Intel Xeon).", "r²SCAN single point with density of states (16 atoms, 108 k-points, 864-point k-mesh for the density of states): 30 s on 16 vCPUs (Intel Xeon).", "r²SCAN+SOC single point with density of states (16 atoms, 108 k-points, 864-point k-mesh for the density of states): 1.7 min on 16 vCPUs (Intel Xeon).", "Together these used 2.3 vCPU-hours."]}}